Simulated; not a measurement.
{"formula": "TlGaSe2", "space_group": "I4/mcm", "property": "Seebeck coefficient against doping and temperature", "of": {"carriers": "electrons"}, "method": {"name": "Boltzmann equation at a constant relaxation time, on r²SCAN's bands with spin–orbit coupling and without rVV10", "program": "The DFT code and BoltzTraP2 26.3.1", "known_error": "In our tests on 18 doped crystals with gaps under 1 eV in r²SCAN, it missed 76 measured coefficients by 24 μV/K in the median, and nine in ten by under 100."}, "notes": ["BoltzTraP2 interpolated the bands from 100 k-points that symmetry leaves distinct, and misses further points near the edges by about 1 meV.", "The undoped values hang on the gap, and the coefficient above all on the assumption that electrons and holes have the same relaxation time. At 300 K they hold only for a perfect crystal, since a real one's defects can outnumber so few carriers. At 300 K the coefficient can be tens of μV/K off, since the sums count no state over 18 kT from the Fermi level.", "Each mass is that of one parabolic band with as many electrons and the same conductivity or Seebeck coefficient. Those are of the electrons alone, and count the undoped crystal's own among them.", "The values without an axis are for grains of all orientations side by side.", "While one sign of carrier conducts, the coefficient depends on how the relaxation time changes with energy, and not on its length. The second set of values has scattering in proportion to the density of states, which in doped crystals missed measurements by more, nearly always falling short, and sometimes had the wrong sign.", "Doping only moves the Fermi level in the static crystal's bands, which is crude at 10²¹ per cm³. Phonon drag and polarons are left out, and whether the crystal can be so doped or so heated isn't calculated.", "The remaining notes are on the crystal's structure and ground state.", "The measured crystal that matches it was made under high pressure, and may be only metastable at normal pressure.", "Without spin–orbit coupling, a narrow gap in r²SCAN+rVV10 of a compound of Sb, Te, Hg or Tl can be too wide as well as too narrow.", "With spin–orbit coupling a gap in r²SCAN+rVV10 is usually too narrow, so it needn't be nearer the real one than the gap without."], "caution": "Some of these results are doubtful; see the notes after them.", "values": {"net_doping_per_cm3": [1e+18, 1e+19, 1e+20, 1e+21], "seebeck_coefficient_microvolt_per_K": {"300 K": [-379, -192, -65, null], "600 K": [-450, -284, -123, null], "900 K": [-183, -321, -169, null]}, "seebeck_coefficient_with_scattering_by_density_of_states_microvolt_per_K": {"300 K": [-326, -145, -35, null], "600 K": [-409, -226, -76, null], "900 K": [-296, -272, -114, null]}, "seebeck_coefficient_by_axis_microvolt_per_K": {"a": {"300 K": [-374, -186, -59, null], "600 K": [-418, -274, -114, null], "900 K": [-16, -289, -159, null]}, "c": {"300 K": [-384, -198, -70, null], "600 K": [-482, -294, -130, null], "900 K": [-418, -349, -176, null]}}, "conductivity_over_relaxation_time_1e18_per_ohm_m_s": {"300 K": [0.071, 0.7, 6.7, null], "600 K": [0.072, 0.69, 6.7, null], "900 K": [0.24, 0.71, 6.7, null]}, "conductivity_over_relaxation_time_by_axis_1e18_per_ohm_m_s": {"a": {"300 K": [0.055, 0.53, 4.6, null], "600 K": [0.053, 0.49, 4.4, null], "900 K": [0.21, 0.5, 4.3, null]}, "c": {"300 K": [0.1, 1.0, 11, null], "600 K": [0.11, 1.1, 11, null], "900 K": [0.29, 1.1, 11, null]}}, "undoped_seebeck_coefficient_microvolt_per_K": {"300 K": -164, "600 K": -97, "900 K": -92}, "undoped_seebeck_coefficient_with_scattering_by_density_of_states_microvolt_per_K": {"300 K": -718, "600 K": -368, "900 K": -264}, "undoped_seebeck_coefficient_by_axis_microvolt_per_K": {"a": {"300 K": 191, "600 K": 128, "900 K": 90}, "c": {"300 K": -975, "600 K": -546, "900 K": -407}}, "undoped_conductivity_over_relaxation_time_1e18_per_ohm_m_s": {"300 K": 3.4e-05, "600 K": 0.02, "900 K": 0.22}, "undoped_conductivity_over_relaxation_time_by_axis_1e18_per_ohm_m_s": {"a": {"300 K": 3.6e-05, "600 K": 0.02, "900 K": 0.21}, "c": {"300 K": 3.1e-05, "600 K": 0.02, "900 K": 0.24}}, "undoped_carriers_of_each_sign_per_cm3": {"300 K": 290000000000000.0, "600 K": 1.8e+17, "900 K": 2e+18}, "fermi_level_above_the_conduction_band_bottom_eV": {"300 K": [-0.05, 0.02, 0.18, null], "600 K": [-0.15, -0.03, 0.16, null], "900 K": [-0.21, -0.09, 0.13, null]}, "conductivity_mass_in_electron_masses": {"300 K": [0.4, 0.4, 0.42, null], "600 K": [0.41, 0.41, 0.42, null], "900 K": [0.42, 0.42, 0.42, null]}, "seebeck_mass_in_electron_masses": {"300 K": [0.41, 0.42, 0.48, null], "600 K": [0.44, 0.45, 0.5, null], "900 K": [0.48, 0.49, 0.52, null]}, "highest_power_factor_over_relaxation_time_1e10_W_per_m_K2_s": {"300 K": 3.1, "600 K": 11, "900 K": 21}, "doping_at_that_power_factor_per_cm3": {"300 K": 3e+20, "600 K": 3e+20, "900 K": 3e+20}, "seebeck_coefficient_at_that_power_factor_microvolt_per_K": {"300 K": -41, "600 K": -80, "900 K": -111}, "with_a_coefficient_of_at_least_100_microvolt_per_K": {"highest_power_factor_over_relaxation_time_1e10_W_per_m_K2_s": {"300 K": 2.9, "600 K": 11}, "doping_at_that_power_factor_per_cm3": {"300 K": 3e+19, "600 K": 2e+20}, "seebeck_coefficient_at_that_power_factor_microvolt_per_K": {"300 K": -118, "600 K": -101}}, "gap_of_these_bands_eV": 0.56}, "structure": {"cell": {"a": 8.025, "c": 6.42}, "sites": [["Tl", "4a", 0, 0, 0.25], ["Ga", "4b", 0, 0.5, 0.25], ["Se", "8h", 0.1613, 0.6613, 0]], "relaxed_in": "r²SCAN+rVV10", "starting_structure": "a measured one from the Crystallography Open Database"}, "ground_state": {"method": "r²SCAN+rVV10", "program": "dft", "energy_above_hull_meV_per_atom": 0, "magnetic_order": "none"}, "notes_on_the_results": {"notes": ["The undoped crystal's own electrons and holes change the coefficient by 10 μV/K or more up to 10¹⁸ per cm³ at 600 K and up to 10¹⁹ at 900 K, and the second set's often at heavier doping and lower temperature too. Those values hang on the gap, and on giving electrons and holes the same relaxation time. r²SCAN usually makes a gap too narrow. HSE06 gives these bands a gap of 0.73 eV.", "The bands have a gap of 0.56 eV, against a gap of 0.77 eV without spin–orbit coupling.", "Within 0.3 eV of their bottom, the conduction bands have minima at the zone-boundary point k = (1, 0, 0) (one valley). Here k is in the reciprocal axes of the conventional cell. Valleys with a barrier of under 15 meV between them count as one.", "A null Seebeck coefficient at one doping is where the Fermi level would lie over 0.5 eV beyond the gap, which wasn't calculated.", "The highest power factor is sought among the dopings of 10¹⁷ to 10²¹ per cm³ that give the coefficient the carriers' own sign, and leave the Fermi level within 0.5 eV of the gap. At 300 and 600 K its coefficient is under 100 μV/K in size, so the carriers' own conduction of heat would leave a poor thermoelectric."]}, "run_times": {"this_property": ["r²SCAN single point, 2 runs (8 atoms): 6 s (45 k-points) and 8 s (192 k-points) on 4 vCPUs (AMD EPYC).", "r²SCAN single point with band energies, 3 runs (8 atoms, 5×5×5 k-mesh): from 9 s (bands at 18 k-points) to 19 s (bands at 95 k-points) on 4 vCPUs (AMD EPYC), summing to 37 s.", "r²SCAN+SOC single point with band energies, 3 runs (8 atoms, 96 k-points): from 21 s (bands at 27 k-points) to 29 s (bands at 49 k-points) on 4 vCPUs, summing to 76 s.", "BoltzTraP2, band interpolation and Boltzmann transport (8 atoms, 4 bands, 100 irreducible k-points): 4 s on 4 vCPUs (Intel Xeon).", "BoltzTraP2, band interpolation and search for valleys (8 atoms, 4 bands, 100 irreducible k-points): 4 s on 4 vCPUs (Intel Xeon).", "Together these used 9.0 vCPU-minutes."]}}